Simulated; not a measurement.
{"compound": "Zn(C8H11N2)(tBu)", "formula": "C12H20N2Zn", "g_per_mol": 257.7, "ligands_with_charges_guessed_from_their_bond_lengths": {"C8H11N2": "CC(C)N=Cc1ccc[n-]1, bound by 2 N", "tBu": "C[C-](C)C, bound by 1 C"}, "crystal": "The start is a measured structure (at 100 K, Janusz Lewinski et al., 2005, doi:10.1039/b509669c; COD 7100280). As it's used here, it's in P2_1/c and is made of molecules, with 4 C12H20N2Zn in a primitive cell.", "method": "Plane-wave PAW DFT in VASP 6.6.1, at 520 eV, without spin–orbit coupling. rev-vdW-DF2 relaxed the crystal, with its cell and in its starting symmetry unless a mode at Γ proved clearly unstable, and the free molecule. r²SCAN-D4, r²SCAN+rVV10 and, in all but the dearest crystals, PBE0-D4 are single points on those structures. The compound is taken to stay this crystal and to evaporate whole: melting, other crystal forms, the loss of a ligand and decomposition weren't calculated, so a value doesn't show that it can be sublimed. Each molecule is in a cube that keeps it over 9 Å from its images, with a dipole correction. The crystal's k-mesh is 2×2×2 for its energies, in a primitive cell of 8.8×11.8×12.8 Å, and repeats over at least 10.5 Å for its relaxation. PBE0's exact exchange is cut off at 7 Å in both phases. No larger or smaller molecule was tried in the vapour. Its vibrations weren't calculated, so it has no vapour pressure, and the crystal's stability is untested.", "known_errors": ["In a check against measurements, rev-vdW-DF2 met our marks for enthalpies and temperatures, but missed our mark for changes between like compounds. They're mostly halides, carbonyls, cyclopentadienyls and β-diketonates, with no amide or alkoxide. Some vibrations, single points and gases' shapes were redone after its first scores.", "On 69 measured crystals the enthalpy's mean error was 13% in rev-vdW-DF2, 13% in r²SCAN-D4, 19% in r²SCAN+rVV10 and 11% in PBE0-D4, with biases of +8%, +3%, +17% and +3%. Part of that is the measurements', as two of one compound differ by 13% on average, in the 39 that have several. In rev-vdW-DF2 the change between 92 like pairs was off by 14 kJ/mol (81% of its mean size), with the right sign in 40 of the 53 changes of 10 kJ/mol or more.", "On 29, the kelvins at which a measured pressure is reached were off by 8%, 12%, 8% and 12%, in that order of methods, and the pressures by a mean 1.0, 1.6, 1.0 and 1.7 powers of ten. For the 16 metal-organics, hypothetical packings included, log10 of the calculated pressure over the measured one averaged +1.2, +1.9, +0.1 and +2.4, and 9 M(acac)3's entropies of sublimation were 12 to 20% too high, which r²SCAN+rVV10's high enthalpies offset.", "Hypothetical packings were off by 24% in 25 enthalpies and 15% in 6 temperatures, in rev-vdW-DF2. The worst temperature, ZrBr4's, was off by -44%.", "A second DFT program, our DFT code, repeated 44 early crystals' static energies on the same structures. It differed by a mean 1.5% in r²SCAN+rVV10, but was always lower in rev-vdW-DF2: by 4 to 7% for compounds with carbon, and by up to 18% for halides.", "In small crystals, 680 eV (six tested) or finer grids (five) moved the static energies by 0.6% at most. Another 3 Å on the least vacuum and the mesh's least repeat (eleven) moved them by up to 0.3%, or 2% in SbI3. A larger cell for the vibrations moved six crystals' entropies by up to 1.6%, and their lowest optical modes by up to 7%, but in 39 whose first cell had forces of over 0.04 eV/Å it moved the entropy by up to 6%, and in 17 of those a low mode by 10 to 58%. ", "For a random 30 early molecules of over 35 atoms, a longer search of the gas's shapes, from another seed, gained at most 0.6 kJ/mol (0.3% of the static energy). "], "spin": {"net_unpaired_electrons": "0", "about": "No other spin of the crystal's own molecule was calculated."}, "sublimation": [{"change": "Zn(C8H11N2)(tBu), crystal → Zn(C8H11N2)(tBu), gas", "static_energy_kJ_per_mol": {"rev-vdW-DF2": 111.8, "r²SCAN-D4": 108.9, "r²SCAN+rVV10": 121.1, "PBE0-D4": 105.8, "range": "15.3 kJ/mol, 14% of their mean size"}, "enthalpy_at_298_K_kJ_per_mol_guessed_as_2RT_less": {"rev-vdW-DF2": 106.8, "r²SCAN-D4": 104.0, "r²SCAN+rVV10": 116.1, "PBE0-D4": 100.8, "range": "15.3 kJ/mol, 14% of their mean size"}}], "parts_of_the_first_static_energy_kJ_per_mol": {"parting_the_rigid_molecules_in_rev-vdW-DF2": 120.5, "their_relaxing_in_the_gas_in_rev-vdW-DF2": -8.7, "the_D4_term_of_r²SCAN-D4": 63.4, "the_D4_term_of_PBE0-D4": 108.2}, "in_rev-vdW-DF2": {"mean_bonds_Å": {"measured": {"Zn–N": 2.043, "Zn–C": 1.99}, "relaxed_crystal": {"Zn–N": 2.047, "Zn–C": 1.99}, "gas": {"Zn–N": 2.028, "Zn–C": 1.978}}, "crystal": {"density_g_per_cm3": 1.352, "short_contacts_between_molecules_Å": {"C···C": 3.27, "N···N": 3.1, "N···C": 3.21, "Zn···C": 2.8}, "space_group": "P2_1/c", "hall_symbol": "-P 2ybc", "cell_Å_and_degrees": [12.806, 8.752, 11.813, 90.0, 107.033, 90.0], "fractional_sites": "Zn 0.2101 0.0270 0.0617; N 0.0760 0.0850 0.1080; N 0.1797 0.2356 0.9737; C 0.9128 0.1245 0.1428; C 0.9306 0.2476 0.0733; C 0.0051 0.0284 0.1622; C 0.0315 0.2192 0.0527; C 0.0900 0.2961 0.9838; C 0.3498 0.3734 0.9980; C 0.2699 0.2030 0.8198; C 0.3041 0.7710 0.2052; C 0.4371 0.9762 0.1983; C 0.3689 0.8031 0.0269; C 0.2454 0.3137 0.9089; C 0.3366 0.8878 0.1248; H 0.8452 0.1108 0.1803; H 0.8766 0.3441 0.0404; H 0.0213 0.9214 0.2117; H 0.0582 0.4039 0.9384; H 0.3305 0.4500 0.0631; H 0.3998 0.4373 0.9526; H 0.3991 0.2776 0.0463; H 0.3170 0.1042 0.8661; H 0.3188 0.2595 0.7692; H 0.1938 0.1614 0.7566; H 0.2329 0.7017 0.1567; H 0.2831 0.8268 0.2795; H 0.3724 0.6908 0.2444; H 0.5060 0.8963 0.2361; H 0.4222 0.0381 0.2734; H 0.4658 0.0602 0.1443; H 0.4382 0.7245 0.0662; H 0.3956 0.8818 0.9677; H 0.3018 0.7331 0.9714; H 0.1979 0.4115 0.8600"}, "gas": {"Zn(C8H11N2)(tBu)": {"search": "The learned potential OrbMol-v2 relaxed 24 shaken starts, with any groups turned, and no other isomer tried. DFT relaxed the shape that it has in the crystal's start, and the potential's lowest. They ended within 0.3 kJ/mol.", "ligand_atoms_at_bonding_distance": "Zn has 1 C and 2 N", "dipole_D": 2.7, "structure_Å": "Zn 0.460 0.062 0.280; N 0.473 -1.266 -1.187; N -1.519 0.313 -0.301; C 0.586 -2.786 -2.868; C -0.715 -2.261 -2.865; C 1.280 -2.148 -1.824; C -0.758 -1.323 -1.816; C -1.776 -0.474 -1.314; C -2.932 0.704 1.656; C -2.063 2.629 0.261; C 2.867 -0.063 1.842; C 0.963 1.106 2.957; C 2.184 2.217 1.084; C -2.556 1.181 0.251; C 1.671 0.872 1.618; H 0.990 -3.539 -3.539; H -1.534 -2.518 -3.534; H 2.313 -2.290 -1.511; H -2.775 -0.481 -1.777; H -3.307 -0.330 1.632; H -3.713 1.349 2.087; H -2.054 0.737 2.320; H -1.169 2.724 0.899; H -2.840 3.299 0.659; H -1.799 2.963 -0.753; H 3.430 -0.246 0.912; H 2.559 -1.042 2.246; H 3.574 0.385 2.572; H 1.670 1.547 3.691; H 0.580 0.170 3.398; H 0.116 1.807 2.866; H 2.884 2.675 1.815; H 1.369 2.941 0.920; H 2.733 2.107 0.134; H -3.452 1.114 -0.399"}}}, "run_times": ["r²SCAN single point on a molecule, to choose its spin, in VASP (35 atoms): 58 s on 16 vCPUs (AMD EPYC).", "rev-vdW-DF2 relaxation of a crystal and its cell in VASP (140 atoms): 1,004 s on 16 vCPUs (AMD EPYC).", "single points on a crystal, up to r²SCAN+rVV10, in VASP (140 atoms): 415 s on 16 vCPUs (AMD EPYC).", "single points on a crystal, up to PBE0, in VASP (140 atoms): 4,905 s on 32 vCPUs (AMD EPYC).", "rev-vdW-DF2 single point on a molecule in its crystal's shape, in VASP (35 atoms): 99 s on 16 vCPUs (AMD EPYC).", "a search of a molecule's shapes, with the learned potential OrbMol-v2 (35 atoms): 86 s on 8 vCPUs (AMD EPYC).", "rev-vdW-DF2 relaxation of a molecule in VASP, 2 runs (35 atoms): 936 to 1,063 s each on 16 vCPUs (AMD EPYC).", "single points on a molecule, up to r²SCAN+rVV10, in VASP (35 atoms): 568 s on 16 vCPUs (AMD EPYC).", "single points on a molecule, up to PBE0, in VASP (35 atoms): 233 s on 16 vCPUs (AMD EPYC)."]}